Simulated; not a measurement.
{"formula": "Ba2Cu2PaS5", "space_group": "C2/m", "property": "refractive index and optical absorption", "method": {"name": "r²SCAN by independent particles, moved to HSE06's gap, without excitons, local fields, phonons or spin–orbit coupling", "program": "dft"}, "notes": ["The remaining notes are on the crystal's structure and ground state.", "Few compounds of Pa have been made, so a missing competing phase is likelier than usual.", "A partly filled 5f shell has several states in r²SCAN, and a calculation can end in one that is up to 0.1 eV per atom above the lowest, with another gap and another ranking of the magnetic orders.", "r²SCAN puts the filled 5f levels of protactinium too high and the empty ones too low, so the real gap may be much wider than r²SCAN's.", "r²SCAN can choose the wrong magnetic order, or give one to a crystal that really has none."], "caution": "Some of these results are doubtful; see the notes after them.", "structure": {"cell": {"a": 13.727, "b": 4.036, "c": 9.375, "beta": 115.87}, "sites": [["Ba", "4i", 0.1762, 0, 0.7006], ["Cu", "4i", 0.4478, 0, 0.7022], ["Pa", "2a", 0, 0, 0], ["S", "2d", 0, 0.5, 0.5], ["S", "4i", 0.1439, 0, 0.3076], ["S", "4i", 0.388, 0, 0.0682]], "relaxed_in": "r²SCAN", "starting_structure": "a guess, made by putting other elements into another crystal's structure, and relaxing or resizing it with learned potentials"}, "values": {"refractive_index_at_589_nm": null, "onset_of_direct_absorption_at_1_per_μm_eV": null}, "ground_state": {"method": "r²SCAN", "program": "dft", "energy_above_hull_meV_per_atom": 0, "magnetic_order": "antiferromagnetic"}, "notes_on_the_results": {"notes": ["The unshifted direct gap is under 0.15 eV. The dipoles grow as one over that gap, and a shift doesn't shrink them, so the absorption near the edge can be far too high. So none of the figures in these notes is given as a value.", "Optical spectrum by independent particles, in the DFT code with r²SCAN, without excitons, local fields, phonons or spin–orbit coupling. Every transition is moved up by 1.26 eV, which makes the least direct gap 1.31 eV, as in HSE06. The band gap in HSE06 is 1.25 eV, and without phonons nothing is absorbed between the two.", "The transition across r²SCAN's least direct gap is weak: its Kane energy 2|p|²/m is 0.04 eV, as a mean over polarisations. The first one at that point whose mean Kane energy is 1 eV or more lies 2.89 eV higher.", "Averaged over polarisations, absorption reaches 1 per μm (10⁴ cm⁻¹) at 1.31 eV, which is 0.06 eV above the band gap of 1.25 eV, and 10 per μm at 1.57 eV. At 589 nm (2.10 eV) it is 15 per μm.", "The polarisations' onsets lie close together: their spread, from where one reaches 1 per μm to where all do, is 0.02 eV.", "Up to 8 eV, the mean ε₂, smoothed by 0.1 eV, has peaks of 11 at 1.7 eV, 3.4 at 3.8 eV and 6.1 at 4.9 eV.", "With the ions held, the mean permittivity is 8.02 in the static limit, for a long-wave index of 2.83 and a birefringence of 0.737. At 589 nm the mean refractive index is 2.43 (2.16 at 3° from a, 2.61 along b and 2.65 nearly perpendicular to the ab plane), with a birefringence of 0.496. That photon's energy lies above the direct gap, so the index there is the real part of a complex one, and can change fast with the wavelength. The mean index rises by 0.5522 from 656 to 486 nm, for an Abbe number of 2.6, which doesn't count, since the crystal absorbs at or near those wavelengths.", "Sunlight (AM1.5G) offers 37.5 mA/cm² above the band gap of 1.25 eV, of which a film 500 nm thick on a mirror, with no reflection at its front, absorbs 35.4 by direct transitions. With only the radiative loss of a perfect absorber with that gap, the film's efficiency would be 31.1%.", "The shift exceeds the gap that it corrects, so the strength of the absorption near the edge is uncertain. In a magnet one shift for all transitions is crude, and those within an ion's own shell, which colour many such crystals, are missing. With Pa, spin–orbit coupling could lower the edge by anything from almost nothing to about 1.2 eV, and no value from this spectrum is corrected for that. If p, d or f levels of Pa form a band edge, spin–orbit coupling mixes them, which can brighten a weak or forbidden transition, though not one that parity forbids. r²SCAN misplaces the f levels of Pa, so the transitions from or to them are unreliable.", "The remaining notes are on the crystal's structure and ground state.", "The ground state's moments on protactinium are the spins alone, without the orbital moments that spin–orbit coupling brings. The real moments on protactinium, and their order, may be quite different, or they may vanish."], "on_the_method": {"known_error": "Our tests don't cover a spectrum that fails its checks."}}, "run_times": {"this_property": ["HSE06 single point with band energies (20 atoms, 25 k-points, bands at 5 k-points, spin-polarised): 11 min on 16 vCPUs (Intel Xeon).", "HSE06 single point with band energies (20 atoms, 25 k-points, bands at 5 k-points, spin-polarised): 8.0 min on 32 vCPUs (Intel Xeon).", "PBEsol+U single point, 2 runs (20 atoms, 10 k-points, spin-polarised): 23 s to 3.3 min each on 4 vCPUs (Intel Xeon).", "PBEsol+U search for the lowest filling of the orbitals (20 atoms, 10 k-points, spin-polarised, light settings): 4.4 min on 4 vCPUs (Intel Xeon).", "r²SCAN single point with independent-particle optics, 2 runs (20 atoms, 240 k-points, spin-polarised): 80 s (1 k-point for the optics, 69 empty bands) and 1.8 h (131 empty bands, k·p interpolation between the k-points) on 16 vCPUs (Intel Xeon).", "Together these used 37 vCPU-hours."]}}